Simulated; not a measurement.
{"formula": "Sc2RhIrIn4", "space_group": "Amm2", "property": "electric field gradients and quadrupole couplings", "method": {"name": "r²SCAN", "program": "dft", "known_error": "These runs use's own PAW data, which differ from the ground state's."}, "notes": ["The gradients are for atoms at rest. Vzz is the tensor's principal value of largest size. A coupling is the size of eQVzz/h, for the isotope's tabulated quadrupole moment Q (Stone, IAEA, INDC(NDS)-0833, 2021). A site's number counts its element's sites in the structure's order.", "Spin–orbit coupling is left out, which can move the gradients at and beside Ir and In. In our tests it moved some heavy elements' by next to nothing, and Bi's in Bi₂Se₃ by over half."], "caution": "Some of these results are doubtful; see the notes after them.", "structure": {"cell": {"a": 8.626, "b": 3.778, "c": 9.983}, "sites": [["Sc", "2a", 0, 0, 0], ["Sc", "2b", 0.5, 0, 0.1436], ["Rh", "2a", 0, 0, 0.307], ["Ir", "2b", 0.5, 0, 0.8348], ["In", "4c", 0.2029, 0, 0.7109], ["In", "4c", 0.2949, 0, 0.4316]], "relaxed_in": "r²SCAN", "starting_structure": "a calculated one from the Open Quantum Materials Database"}, "values": {"sites": {"Sc1": {"Vzz_1e21_V_per_m2": 4.78, "asymmetry": 0.55, "isotope": "45Sc", "quadrupole_coupling_size_MHz": 25.4, "highest_NQR_line_MHz": 5.28}, "Sc2": {"Vzz_1e21_V_per_m2": 5.77, "asymmetry": 0.57, "isotope": "45Sc", "quadrupole_coupling_size_MHz": 30.7, "highest_NQR_line_MHz": 6.35}, "Rh": {"Vzz_1e21_V_per_m2": -6.17, "asymmetry": 0.59}, "Ir": {"Vzz_1e21_V_per_m2": 12.2, "asymmetry": 0.97, "isotope": "191Ir", "quadrupole_coupling_size_MHz": 241, "highest_NQR_line_MHz": 138}, "In1": {"Vzz_1e21_V_per_m2": -10.2, "asymmetry": 0.1, "isotope": "115In", "quadrupole_coupling_size_MHz": 191, "highest_NQR_line_MHz": 31.7}, "In2": {"Vzz_1e21_V_per_m2": -11.5, "asymmetry": 0.08, "isotope": "115In", "quadrupole_coupling_size_MHz": 215, "highest_NQR_line_MHz": 35.8}}}, "ground_state": {"method": "r²SCAN", "program": "dft", "energy_above_hull_meV_per_atom": 57, "magnetic_order": "none"}, "notes_on_the_results": {"notes": ["By Löwdin's projections in the DFT code, Ir's d orbitals hold 8.22 electrons, and dxy + dx²−y² − (dxz + dyz)/2 − dz² is −0.02, with z along the axis of Vzz. These counts move charge from anions to cations, so they compare only between sites with like neighbours, and to about 0.03 electron. A positive imbalance makes Vzz more positive, but uneven p orbitals, which aren't counted, often outweigh it.", "The gradient at Ir is less sure than the known error says.", "At Sc1, Sc2, Rh, In1 and In2, a coarser mesh of k-points may change the gradient by up to a quarter, or by 0.04 × 10²¹ V/m² where it is small.", "Where the asymmetry is near 1, Vzz's sign and axis say little.", "The remaining notes are on the crystal's structure and ground state.", "The crystal's relaxation moved far from the starting structure."]}, "run_times": {"this_property": ["r²SCAN single point with electric field gradients (8 atoms, 2,520 k-points): 4.2 min on 4 vCPUs (Intel Xeon).", "r²SCAN single point with electric field gradients on a coarser k-mesh as a check (8 atoms, 1,176 k-points): 1.9 min on 4 vCPUs (Intel Xeon).", "r²SCAN single point (8 atoms, 600 k-points): 61 s on 4 vCPUs (Intel Xeon).", "Together these used 28 vCPU-minutes."]}}